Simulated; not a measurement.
{"formula": "ThC2", "space_group": "C2/c", "property": "the formation energy and the cohesive energy", "method": {"name": "the RPA on formation and cohesion, starting from the crystal as relaxed in r²SCAN", "program": "VASP 6.6.1", "as_run": ["VASP calculated the energy by the RPA, with exact exchange, on r²SCAN's orbitals, for the structure that r²SCAN relaxed, and moved no atom."], "by_quantity": ["formation energy: RPA"], "in_general": "Exact exchange plus correlation in the random-phase approximation (RPA), on r²SCAN's orbitals, for the relaxed crystal, its elements and most free atoms, without vibrations. It takes metals and magnets. In our tests it missed 41 measured formation enthalpies by 0.05 eV per atom on average, and r²SCAN by 0.07. Twelve light insulators' cohesive energies were 0.1 to 0.4 eV per atom below the measurements in Goldzak et al. (2022). VASP gives the exchange and correlation energies. In a second check, our DFT code repeats them for the crystal and most elements, but no free atom. Our own scripts combine and extrapolate runs with several cutoffs, k-meshes, boxes and frozen cores.", "caveats": ["The error is judged from the changes with the k-mesh and from tests against a second program. It leaves out the RPA's own error.", "The RPA's orbitals, r²SCAN's and not PBEsol's, were chosen here partly because they matched measured energies and volumes slightly better, in tests that may have included this crystal."]}, "notes": ["VASP calculated the energy by the RPA, with exact exchange, on r²SCAN's orbitals, for the structure that r²SCAN relaxed, and moved no atom.", "The error is judged from the changes with the k-mesh and from tests against a second program. It leaves out the RPA's own error. The calculations went as far as 64 k-points for ThC₂, with reduced cutoffs on the finest mesh."], "caution": "Some of these results are doubtful; see the notes after them.", "structure": {"cell": {"a": 6.732, "b": 4.255, "c": 6.749, "beta": 103.49}, "sites": [["Th", "4e", 0, 0.2109, 0.25], ["C", "8f", 0.1992, 0.3673, 0.947]], "relaxed_in": "r²SCAN", "starting_structure": "a calculated one from the Materials Project"}, "values": {"formation_energy_by_the_RPA_in_eV_per_atom": -0.26, "cohesive_energy_by_the_RPA_in_eV_per_atom": null}, "notes_on_the_results": {"notes": ["Formation energy by the RPA: −0.26 ± 0.21 eV per atom, from fcc Th (space group Fm-3m) and graphite (space group P6_3/mmc), whose energies were found beforehand. VASP has no atomic dataset made for an actinide's empty states, spin–orbit coupling is left out, and the error has a rough allowance for both. In our tests VASP's RPA missed the measured formation enthalpies of seven relaxed compounds of Th, U, Np and Pu by 0.20 eV per atom on average, mostly by binding them too weakly, and r²SCAN by 0.07. Solid Th and C are as r²SCAN+rVV10 relaxed them.", "r²SCAN itself gives a formation energy of −0.393 eV per atom.", "There is no cohesive energy by the RPA, since this set-up has no energy for a free atom of Th. r²SCAN itself gives a cohesive energy of 7.45 eV per atom."], "on_the_method": {"caveats": ["VASP has no atomic dataset made for an actinide's empty states, spin–orbit coupling is left out, and the error has a rough allowance for both. In our tests VASP's RPA missed the measured formation enthalpies of seven relaxed compounds of Th, U, Np and Pu by 0.20 eV per atom on average, mostly by binding them too weakly, and r²SCAN by 0.07."], "uncertainty_of_the_calculation": {"formation energy": "0.21 eV per atom"}}}, "run_times": {"this_calculation": ["Choice of k-meshes: 1 s on 4 vCPUs (AMD EPYC).", "VASP, r²SCAN ground state (6 atoms, 1,944 k-points): 8.4 min on 16 vCPUs (AMD EPYC).", "VASP, RPA@r²SCAN total energy with its ground state (6 atoms, 16 k-points, 540 eV cutoff, all bands, 360 eV response cutoff): 32 min on 32 vCPUs (Intel Xeon).", "VASP, RPA@r²SCAN total energy at reduced cutoffs with its ground state, 2 runs (6 atoms, 400 eV cutoff, bands to 220 eV, 150 eV response cutoff): 2.6 min (16 k-points) and 5.7 min (32 k-points) on 16 vCPUs (Intel Xeon).", "VASP, RPA@r²SCAN total energy at reduced cutoffs with its ground state (6 atoms, 4×4×4 k-mesh, 400 eV cutoff, bands to 220 eV, 150 eV response cutoff): 8.9 min on 32 vCPUs (Intel Xeon).", "Together these used 26 vCPU-hours."]}}